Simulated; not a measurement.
{"formula": "Mg2Pd9Sb", "space_group": "P4/mmm", "property": "Bader charges", "method": {"name": "r²SCAN, with Bader's analysis of the density", "program": "our DFT code", "known_error": "In our tests on over 100 crystals, our DFT code's and VASP's mean charges of an element differed by 0.01 e in the median, and by about 0.3 e at most, in perchlorates, where our DFT code's match a calculation with all the electrons."}, "notes": ["Sites are numbered by element in the order of the structure's list, and are given only where an element's atoms differ by 0.05 e or more.", "A Bader charge is not an oxidation state: in a salt it's usually smaller, and in an alloy it also counts how the atoms share the space.", "Our own script averages the atoms' charges, and gives any maximum of the density on a bond between two like atoms of a non-metal or metalloid to those atoms.", "Electrons between the atoms, as in an electride, count as an atom's unless the density has a maximum there.", "The values leave out spin–orbit coupling."], "values": {"mean_charges_e": {"Mg": 1.62, "Pd": -0.44, "Sb": 0.7}, "charges_of_unlike_sites_e": {"Pd1": -0.23, "Pd2": -0.56, "Pd3": -0.53, "Pd4": -0.38}, "mean_basin_volumes_Å3": {"Mg": 5.4, "Pd": 17.7, "Sb": 16.6}}, "structure": {"cell": {"a": 3.973, "c": 11.811}, "sites": [["Mg", "2g", 0, 0, 0.3375], ["Pd", "1c", 0.5, 0.5, 0], ["Pd", "2e", 0, 0.5, 0.5], ["Pd", "2h", 0.5, 0.5, 0.3346], ["Pd", "4i", 0, 0.5, 0.1695], ["Sb", "1a", 0, 0, 0]], "relaxed_in": "r²SCAN", "starting_structure": "a calculated one from the Alexandria database"}, "ground_state": {"method": "r²SCAN", "program": "our DFT code", "energy_above_hull_meV_per_atom": 15, "magnetic_order": "none"}, "run_times": {"this_property": ["Our DFT code, r²SCAN single point with Bader charges (12 atoms, 486 k-points): 35 s on 4 vCPUs (AMD EPYC)."]}}